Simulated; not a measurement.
{"formula": "RbCuTe", "space_group": "P-6m2", "property": "refractive index and optical absorption", "method": {"name": "r²SCAN+rVV10 by independent particles, moved to HSE06's gap, without excitons, local fields, phonons or spin–orbit coupling", "program": "dft", "known_error": "In our tests on 54 crystals with direct gaps over 1.2 eV, it missed the refractive index measured below the gap by 3% on average, while Abbe numbers were about a quarter too high, and absorption near the edge was often only half the measured."}, "notes": ["If p, d or f levels of Te form a band edge, spin–orbit coupling mixes them, which can shrink the spread between polarisations.", "The onsets share the error of HSE06's gap. In our tests on 80 compounds of Cu or Ag, HSE06 missed the measured gap by 0.35 eV on average, and was usually too narrow.", "The remaining notes are on the crystal's structure and ground state.", "r²SCAN+rVV10 puts Cu's and Ag's filled d levels too high, so such a compound's gap is typically 0.6 to 1.1 eV too narrow, and can close.", "With spin–orbit coupling a gap in r²SCAN+rVV10 is usually too narrow, so it needn't be nearer the real one than the gap without."], "caution": "Some of these results are doubtful; see the notes after them.", "structure": {"cell": {"a": 4.437, "c": 5.321}, "sites": [["Rb", "1a", 0, 0, 0], ["Cu", "1d", "1/3", "2/3", 0.5], ["Te", "1f", "2/3", "1/3", 0.5]], "relaxed_in": "r²SCAN+rVV10", "starting_structure": "a calculated one from the Alexandria database"}, "values": {"refractive_index_at_long_wavelengths": 2.44, "electronic_permittivity": 6.03, "refractive_index_at_589_nm": 2.72, "refractive_index_at_589_nm_by_polarisation": {"across c": 2.98, "along c": 2.18}, "birefringence_at_long_wavelengths": 0.536, "birefringence_at_589_nm": 0.799, "abbe_number": null, "onset_of_direct_absorption_at_1_per_μm_eV": 1.67, "onset_above_band_gap_eV": 0.13, "onset_of_direct_absorption_at_10_per_μm_eV": 2.89, "direct_absorption_at_589_nm_per_μm": 4.9, "efficiency_of_an_ideal_solar_cell_0.5_μm_thick_by_direct_absorption_percent": 26.2}, "ground_state": {"method": "r²SCAN+rVV10", "program": "dft", "energy_above_hull_meV_per_atom": 14, "magnetic_order": "none"}, "notes_on_the_results": {"notes": ["Every transition is moved up by 0.65 eV, which makes the least direct gap 1.65 eV, as in HSE06. The band gap in HSE06 is 1.54 eV, and without phonons nothing is absorbed between the two.", "The transition across r²SCAN+rVV10's least direct gap, at Γ, is allowed: its Kane energy 2|p|²/m is 4.60 eV, as a mean over polarisations (6.9 across c and 0.00 along c). That is summed over the 2 transitions within about 0.03 eV of the lowest.", "Some polarisation reaches 1 per μm at 1.66 eV, and at 3.47 eV all of them do, a spread of 1.81 eV. By axis, it is first reached at 1.66 eV across c and 3.47 eV along c.", "Up to 9 eV, the mean ε₂, smoothed by 0.1 eV, has peaks of 7.2 at 3.9 eV, 8.6 at 4.8 eV and 5.5 at 7.2 eV.", "Light of 589 nm lies above the direct gap, so the index there is the real part of a complex one, which we haven't tested and which can change fast with the wavelength. The mean index doesn't rise from 656 nm to 486, where it is 2.72 and 2.70, so it has no Abbe number.", "The mean indices, the absorption, its onsets and the efficiency are from n and k averaged over the three principal polarisations, whose permittivities are the eigenvalues of the complex tensor. The electronic permittivity is the mean of those eigenvalues in the static limit, and so needn't be the mean index squared. At 589 nm the three polarisations have indices of 2.18, 2.98 and 2.98, and coefficients 4πk/λ of 0.04, 7.4 and 7.4 per μm. Where the polarisations differ much, a real film or powder can be far from their mean, depending on its grains' size and orientation.", "Sunlight (AM1.5G) offers 27.6 mA/cm² above the band gap of 1.54 eV, of which a film 500 nm thick on a mirror, with no reflection at its front, absorbs 23.0 by direct transitions. With only the radiative loss of a perfect absorber with that gap, a film's efficiency would be 26.2%.", "Spin–orbit coupling, which is left out, narrows the least direct gap by 0.16 eV, and may move the onsets by as much. The absorption at 589 nm could then be much stronger.", "The remaining notes are on the crystal's structure and ground state.", "Another structure of this formula, one from OQMD in space group C2/m, lies 11 meV per atom below the crystal."]}, "run_times": {"this_property": ["HSE06 single point with band energies (3 atoms, 180 k-points, bands at 2 k-points): 16 s on 16 vCPUs (Intel Xeon).", "r²SCAN+rVV10 single point with independent-particle optics (3 atoms, 448 k-points, 39 bands, k·p interpolation between the k-points): 28 s on 4 vCPUs (Intel Xeon).", "r²SCAN+rVV10 single point with independent-particle optics (3 atoms, 448 k-points, 1 k-point for the optics, 6 empty bands): 10 s on 4 vCPUs (Intel Xeon).", "Together these used 6.8 vCPU-minutes."]}}